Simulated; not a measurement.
{"formula": "Sr2Mg12Ga7", "space_group": "P-3", "property": "relaxed structure and formation energy", "method": {"name": "r²SCAN", "program": "dft", "known_error": "On alloys and other crystals with few anions or none in our tests, it missed measured formation enthalpies by 0.05 eV per atom and volumes by 1.5% on average. Its competing phases and elements may have used any of our builds. Put on one zero, their energies agreed within 0.13 meV per atom in nine of ten, but about one magnetic run in fifty ended in another state."}, "notes": ["A learned potential took the relaxation's first steps, and DFT finished it. No distortion of lower symmetry was looked for, except any that an order of spins or orbitals brings, so the crystal may be unstable against one.", "The hull is built from a list of measured and predicted phases of these elements, in the same method. Most of those were relaxed by a learned potential and then loosely by DFT, which in a few left the potential's cell as it was.", "The states at the Fermi level are averaged over about 0.1 eV.", "A label such as Mg1 counts that element's sites, in the structure's order.", "The formation energy is relative to fcc Sr (ferromagnetic in r²SCAN, unlike the real metal; the moments lower that metal by about 8 meV per Sr atom), hcp Mg and α-Ga.", "Our list of phases has no other structure of this formula, so none was compared."], "structure": {"cell": {"a": 11.25, "c": 4.316}, "sites": [["Sr", "2d", "1/3", "2/3", 0.2443], ["Mg", "6g", 0.0483, 0.4308, 0.7488], ["Mg", "6g", 0.1125, 0.2622, 0.2499], ["Ga", "1a", 0, 0, 0], ["Ga", "6g", 0.125, 0.7104, 0.7469]], "relaxed_in": "r²SCAN", "before_relaxation": {"source": "a calculated one from the Alexandria database", "space_group": "P-3", "cell": {"a": 11.566, "c": 4.144}, "sites": [["Sr", "2d", "1/3", "2/3", 0.2451], ["Mg", "6g", 0.0525, 0.4344, 0.7492], ["Mg", "6g", 0.107, 0.2586, 0.2507], ["Ga", "1a", 0, 0, 0], ["Ga", "6g", 0.1281, 0.711, 0.747]]}}, "values": {"formation_energy_eV_per_atom": -0.234, "energy_above_hull_meV_per_atom": 23, "cohesive_energy_eV_per_atom": 2.33, "band_gap_eV": 0.0, "states_at_fermi_level_per_eV_per_atom": 0.49, "unenhanced_sommerfeld_coefficient_mJ_per_K2_per_mol_of_atoms": 1.15, "density_g_per_cm3": 3.35, "volume_Å3_per_atom": 22.53, "magnetic_order": "none", "dimensions_of_bonding": 3, "is_polar": false, "nearest_neighbours_Å": {"Mg–Ga": 2.78, "Sr–Ga": 3.39}, "neighbours": {"Sr": "6 Ga (3 at 3.39 and 3 at 3.40 Å) and 12 Mg at 3.66 to 3.95 Å", "Mg1": "4 Ga (1 at 2.79, 2 at 2.81 and 1 at 2.82 Å), 5 Mg at 3.13 to 3.19 Å and 3 Sr (1 at 3.66, 1 at 3.68 and 1 at 3.86 Å)", "Mg2": "4 Ga (1 at 2.78, 2 at 2.84 and 1 at 2.86 Å), 7 Mg at 3.13 to 3.35 Å and 1 Sr at 3.95 Å", "Ga1": "6 Mg at 2.78 Å", "Ga2": "7 Mg at 2.79 to 2.86 Å and 2 Sr at 3.39 and 3.40 Å"}, "lowest_mixture_of_other_formulas": [{"formula": "Mg5Ga2", "space_group": "Ibam", "share_of_atoms": 0.5, "formation_energy_eV_per_atom": -0.142, "structure_is_from": "the Materials Project"}, {"formula": "SrMg2Ga2", "space_group": "I4/mmm", "share_of_atoms": 0.476, "formation_energy_eV_per_atom": -0.39, "structure_is_from": "OQMD"}, {"formula": "Mg", "share_of_atoms": 0.024}], "energy_above_that_mixture_meV_per_atom": 23}, "notes_on_the_results": {"notes": ["No moments survive from a start with parallel spins."]}, "run_times": {"relaxation_and_ground_state": ["The learned potential PET-MAD, first guess at the structure, which DFT may not use (21 atoms): 13 s on 4 vCPUs (Intel Xeon).", "r²SCAN single point, 4 runs (21 atoms): from 11 s (81 k-points, light settings) to 29 s (24 k-points, spin-polarised) on 4 vCPUs, summing to 87 s.", "r²SCAN relaxation, 2 runs (21 atoms): 52 s (81 k-points, 11 steps) and 3.2 min (192 k-points, 6 steps) on 4 vCPUs (Intel Xeon).", "r²SCAN single point with band energies (21 atoms, 96 k-points, bands at 104 k-points): 86 s on 4 vCPUs (AMD EPYC).", "Together these used 29 vCPU-minutes."]}}